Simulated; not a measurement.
{"formula": "NaAg2PuBr6", "space_group": "R-3", "property": "relaxed structure and formation energy", "method": {"name": "r²SCAN+rVV10", "program": "dft", "known_error": "On compounds of Pa to Cm in our tests, with or without rVV10, it missed over 50 measured formation enthalpies by 0.07 to 0.08 eV per atom and 147 volumes by 2.2% on average."}, "notes": ["A learned potential took the relaxation's first steps, and DFT finished it. No distortion of lower symmetry was looked for, except any that an order of spins or orbitals brings, so the crystal may be unstable against one.", "The values with spin–orbit coupling rest on a further run, with no atom moved and the spins started along c. All the others leave it out. With Pa to Cm we haven't tested the coupling's effect on the formation energy against measurement, and it can differ much between functionals and between programs.", "The hull is built from a list of measured and predicted phases of these elements, in the same method. Most of those were relaxed by a learned potential and then loosely by DFT, which in a few left the potential's cell as it was.", "In our tests the cohesive energies of 22 transition metals missed by 0.4 eV per atom on average, and a compound carries its elements' errors in proportion.", "In our tests the cohesive energies of Th to Cm missed by up to 1 eV per atom.", "The density takes Pu's mass number as 244.", "The formation energy is relative to bcc Na, fcc Ag, distorted δ-Pu (not its usual form, antiferromagnetic in r²SCAN+rVV10, unlike the real metal) and solid Br₂.", "Our list of phases has no other structure of this formula, so none was compared.", "A partly filled 5f shell has several states in r²SCAN, and a calculation can end in one that is up to 0.1 eV per atom above the lowest, with another gap and another ranking of the magnetic orders.", "The moments on plutonium are the spins alone, without the orbital moment, which opposes the spin and is usually as large or larger. The real moments on plutonium, and their order, may be quite different, or they may vanish. With five 5f electrons plutonium's real moment is about 1 μB at most, and with six it is zero, so a larger spin here doesn't mean a larger real moment.", "Plutonium has no stable isotope, so this crystal is radioactive.", "With spin–orbit coupling a gap in r²SCAN+rVV10 is usually too narrow, so it needn't be nearer the real one than the gap without.", "r²SCAN+rVV10 can choose the wrong magnetic order, or give one to a crystal that really has none."], "caution": "Some of these results are doubtful; see the notes after them.", "structure": {"cell": {"a": 7.023, "c": 20.478}, "sites": [["Na", "3a", 0, 0, 0], ["Ag", "6c", 0, 0, 0.1704], ["Pu", "3b", 0, 0, 0.5], ["Br", "18f", 0.0002, 0.3332, 0.5822]], "relaxed_in": "r²SCAN+rVV10", "before_relaxation": {"source": "a calculated one from the Alexandria database", "space_group": "R3", "cell": {"a": 7.295, "c": 21.021}, "sites": [["Na", "3a", 0, 0, 0], ["Ag", "3a", 0, 0, 0.1952], ["Ag", "3a", 0, 0, 0.7706], ["Pu", "3a", 0, 0, 0.5133], ["Br", "9b", 0.0035, 0.3637, 0.7626], ["Br", "9b", 0.0137, 0.6676, 0.2576]]}}, "values": {"formation_energy_eV_per_atom": -1.28, "energy_above_hull_meV_per_atom": 28, "cohesive_energy_eV_per_atom": 3.29, "band_gap_eV": 1.1, "gap_is_direct": true, "least_direct_gap_eV": 1.1, "density_g_per_cm3": 5.48, "volume_Å3_per_atom": 29.16, "magnetic_order": "ferromagnetic", "kind_of_order_is_decided_in_this_method": false, "net_moment_μB_per_formula_unit": 5.0, "formation_energy_with_spin_orbit_eV_per_atom": -1.265, "band_gap_with_spin_orbit_eV": 0.96, "dimensions_of_bonding": 3, "is_polar": false, "nearest_neighbours_Å": {"Ag–Br": 2.84, "Pu–Br": 2.88, "Na–Br": 2.91}, "neighbours": {"Na": "6 Br at 2.91 Å [NaBr₆ octahedron]", "Ag": "6 Br (3 at 2.84 and 3 at 2.93 Å) [AgBr₆ octahedron]", "Pu": "6 Br at 2.88 Å [PuBr₆ octahedron]", "Br": "2 Ag at 2.84 and 2.93 Å, 1 Pu at 2.88 Å and 1 Na at 2.91 Å"}, "shortest_distances_of_other_pairs_Å": {"Na–Ag": 3.49}, "lowest_mixture_of_other_formulas": [{"formula": "AgBr", "space_group": "Fm-3m", "share_of_atoms": 0.4, "formation_energy_eV_per_atom": -0.436, "structure_is_from": "the Materials Project"}, {"formula": "PuBr3", "space_group": "C2/m", "share_of_atoms": 0.4, "formation_energy_eV_per_atom": -1.936, "structure_is_from": "the Materials Project"}, {"formula": "NaBr", "space_group": "Fm-3m", "share_of_atoms": 0.2, "formation_energy_eV_per_atom": -1.8, "structure_is_from": "the Materials Project"}], "energy_above_that_mixture_meV_per_atom": 28}, "notes_on_the_results": {"notes": ["The crystal's relaxation moved far from the starting structure.", "The crystal's relaxation began in space group R3 with 10 atoms in the primitive cell, and ended within 0.03 Å of the higher symmetry of space group R-3.", "Through its 6 Br, Na shares faces with 2 Ag, and corners with 6 Ag and 6 Pu. Through its 6 Br, Ag shares a face with 1 Na, edges with 3 Ag and 3 Pu, and corners with 3 Na. Through its 6 Br, Pu shares edges with 6 Ag, and corners with 6 Na.", "The magnetic order is undecided, since the lowest states are too close to rank with confidence.", "The starting structure's symmetry leaves electrons in a partly filled degenerate level, so strains that split it were tried too, and led to this state.", "Spin–orbit coupling, which the search of orders leaves out, splits an f shell's levels by itself, so the real crystal may gain nothing by distorting.", "A distortion to a lower symmetry strains the crystal by up to 0.4%, which is averaged out in the structure that is given. Before that averaging, Pu has 6 Br (4 at 2.87 and 2 at 2.90 Å).", "The band gap is direct, at a point near k = (0.17, −0.12, 1.23). Both edges of the gap belong to the majority spin. The valence bands are as high at the zone-boundary point k = (0.5, 0, 0.5), to within 0.01 eV. The conduction bands are as low at the zone-boundary point k = (0, 0, 1.5), to within 0.01 eV. r²SCAN puts the filled 5f levels of plutonium too high and the empty ones too low, so the real gap may be much wider than r²SCAN's, as it was by 1.5 to 2 eV in our tests of three dioxides. Here k is in the reciprocal axes of the conventional cell."]}, "run_times": {"relaxation_and_ground_state": ["The learned potential PET-OMat, first guess at the structure, which DFT may not use (10 atoms): 7 s on 4 vCPUs (AMD EPYC).", "r²SCAN+rVV10 single point, 5 runs (10 atoms, spin-polarised): from 99 s (50 k-points, light settings) to 4.8 min (50 k-points) on 4 vCPUs (Intel Xeon), summing to 13 min.", "r²SCAN+rVV10 single point, 21 runs (spin-polarised): from 19 s (10 atoms, 48 k-points, light settings) to 9.2 min (20 atoms, 80 k-points) on 16 vCPUs, summing to 37 min.", "r²SCAN+rVV10 relaxation, 8 runs (spin-polarised): from 3.9 min (10 atoms, 7×7×7 k-mesh, 2 steps) to 18 min (10 atoms, 48 k-points, 14 steps) on 16 vCPUs (Intel Xeon), summing to 70 min.", "r²SCAN+rVV10 single point with band energies, 3 runs (10 atoms, spin-polarised): from 78 s (3×3×3 k-mesh, bands at 21 k-points) to 3.1 min (168 k-points, bands at 53 k-points) on 16 vCPUs, summing to 6.2 min.", "r²SCAN+rVV10+SOC single point with band energies, 2 runs (10 atoms, 3×3×3 k-mesh): 5.0 min (bands at 21 k-points) and 7.5 min (with a search for the band edges over many further k-points) on 16 vCPUs (Intel Xeon).", "Together these used 34 vCPU-hours."]}}